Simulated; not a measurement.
{"formula": "Cs2MnGeCl6", "space_group": "Fm-3m", "property": "refractive index and optical absorption", "method": {"name": "r²SCAN+U+rVV10 by independent particles, moved to HSE06's gap, without excitons, local fields, phonons or spin–orbit coupling", "program": "dft", "known_error": "We have no test on magnets, and in our tests on 54 other crystals with direct gaps over 1.2 eV, it missed the refractive index measured below the gap by 3% on average."}, "notes": ["In a magnet one shift for all transitions is crude, and those within an ion's own shell, which colour many such crystals, are missing. Its magnetic order, with its orbitals, has less symmetry than the given structure, and so adds to any difference between polarisations. Domains, or warmth, would average that part out.", "The onsets share the error of HSE06's gap. We have no test on such magnets, and in our tests on 44 magnetic insulators of 3d metals HSE06 missed the measured gap by 0.7 eV on average.", "The remaining notes are on the crystal's structure and ground state.", "In our tests on five chlorides and bromides, the gap in r²SCAN with a U was up to 1.5 eV too narrow.", "r²SCAN+U+rVV10 can choose the wrong magnetic order, or give one to a crystal that really has none."], "caution": "Some of these results are doubtful; see the notes after them.", "values": {"refractive_index_at_long_wavelengths": 1.95, "electronic_permittivity": 3.79, "refractive_index_at_589_nm": 2.02, "abbe_number": 18, "onset_of_direct_absorption_at_1_per_μm_eV": 3.75, "onset_above_band_gap_eV": 0.28, "onset_of_direct_absorption_at_10_per_μm_eV": 4.19, "direct_absorption_at_589_nm_per_μm": 0, "efficiency_of_an_ideal_solar_cell_0.5_μm_thick_by_direct_absorption_percent": 0.5}, "structure": {"cell": {"a": 10.339}, "sites": [["Cs", "8c", 0.25, 0.25, 0.25], ["Mn", "4a", 0, 0, 0], ["Ge", "4b", 0.5, 0.5, 0.5], ["Cl", "24e", 0.2446, 0, 0]], "relaxed_in": "r²SCAN+U+rVV10 (U = 1.7 eV on Mn)", "starting_structure": "a calculated one from the Open Quantum Materials Database"}, "ground_state": {"method": "r²SCAN+U+rVV10", "program": "dft", "energy_above_hull_meV_per_atom": 21, "magnetic_order": "antiferromagnetic"}, "notes_on_the_results": {"notes": ["Every transition is moved up by 0.60 eV, which makes the least direct gap 3.56 eV, as in HSE06. The band gap in HSE06 is 3.47 eV, and without phonons nothing is absorbed between the two.", "The transition across r²SCAN+U+rVV10's least direct gap is forbidden or nearly so: its Kane energy 2|p|²/m is under 0.01 eV. The first transition at that point whose mean Kane energy is 1 eV or more lies 0.74 eV higher.", "The polarisations' onsets lie close together: their spread, from where one reaches 1 per μm to where all do, is 0.05 eV.", "Up to 11 eV, the mean ε₂, smoothed by 0.1 eV, has 6 peaks, of which the lowest in energy and the most prominent are 4.1 at 4.5 eV, 4.1 at 5.3 eV, 2.8 at 7.8 eV and 4.4 at 9.4 eV.", "The order of its spins splits polarisations that the given structure makes alike, so the spread of the onsets is unsure, and the birefringence may owe something to that order."]}, "run_times": {"this_property": ["HSE06 single point with band energies (20 atoms, 16 k-points, bands at 2 k-points, spin-polarised): 56 s on 16 vCPUs (Intel Xeon).", "r²SCAN+U+rVV10 single point with independent-particle optics (20 atoms, 108 k-points, 198 bands, k·p interpolation between the k-points, spin-polarised): 2.8 min on 16 vCPUs (Intel Xeon).", "r²SCAN+U+rVV10 single point with independent-particle optics (20 atoms, 108 k-points, 1 k-point for the optics, 53 empty bands, spin-polarised): 53 s on 16 vCPUs (Intel Xeon).", "Together these used 74 vCPU-minutes."]}}